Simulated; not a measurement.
{"material": "amorphous Sb₃₂Te₆₈", "nominal_atomic_percent": {"Sb": 32.0, "Te": 68.0}, "how_its_cells_were_made": "A learned potential (a NEP) cooled 6 melts of about 100 atoms (starting temperature 1200 K) at 2.1 to 6.3 K/ps, under 0.3 GPa, and another, PET-MAD, annealed them. VASP, in r²SCAN+rVV10 without spin, then relaxed each glass's atoms and volume at 0 K. The melts were cooled under a load, which was chosen to bring six trial glasses near their measured densities. So fast a quench leaves more disorder than a real glass has, and the composition may really crystallise or unmix.", "remarks": ["Some of these results are doubtful; see the notes after them."], "cell": "Number 5 of 5. One cell's values scatter about the glass's.", "atoms_in_the_cell": {"Sb": 32, "Te": 68}, "structure": {"method": "A learned potential's quench, last relaxed in r²SCAN+rVV10 by our DFT code.", "cubic_cell_side_angstrom": 15.204, "positions_angstrom": {"Sb": [[10.84, 1.26, 11.22], [2.29, 0.8, 6.81], [7.92, 5.38, 2.04], [9.79, 9.15, 3.17], [0.44, 4.13, 1.07], [14.64, 3.17, 12.26], [11.9, 5.79, 1.83], [0.77, 14.46, 11.02], [10.5, 10.15, 10.93], [8.67, 1.23, 5.7], [12.54, 10.94, 7.04], [13.34, 6.86, 6.36], [10.82, 12.97, 13.09], [1.58, 9.49, 7.67], [1.26, 13.67, 3.81], [0.34, 9.62, 3.66], [1.83, 10.12, 14.68], [8.27, 4.81, 10.55], [11.79, 3.77, 8.46], [14.63, 2.96, 5.05], [4.74, 14.07, 9.54], [14.34, 7.36, 13.56], [5.38, 8.04, 7.91], [13.35, 10.72, 10.93], [8.53, 12.73, 4.47], [9.55, 7.97, 14.34], [0.41, 14.52, 15.07], [4.39, 7.01, 0.99], [6.64, 12.06, 12.7], [3.79, 8.09, 11.76], [5.4, 0.8, 2.98], [7.53, 5.14, 6.7]], "Te": [[7.02, 10.22, 10.54], [8.95, 13.45, 8.86], [1.04, 7.44, 0.49], [6.9, 2.88, 12.1], [7.15, 8.03, 1.53], [9.6, 5.16, 14.91], [7.63, 14.3, 11.19], [8.86, 11.28, 14.32], [1.99, 0.56, 1.91], [1.12, 9.36, 11.99], [10.41, 12.23, 2.25], [5.87, 5.05, 9.0], [3.44, 0.18, 11.96], [11.19, 14.82, 15.2], [14.61, 4.61, 7.65], [12.48, 13.5, 3.7], [8.95, 2.65, 8.63], [1.56, 2.39, 13.93], [12.28, 9.38, 4.6], [6.62, 3.1, 5.02], [12.88, 0.63, 13.17], [8.93, 1.77, 13.74], [3.78, 14.09, 5.35], [6.84, 7.33, 12.45], [10.78, 6.67, 7.83], [8.02, 9.89, 5.34], [4.84, 1.57, 8.2], [11.04, 7.58, 11.87], [0.11, 11.49, 5.8], [3.37, 2.66, 10.33], [8.24, 0.29, 2.95], [11.46, 4.07, 11.32], [14.08, 8.54, 8.54], [6.94, 15.11, 14.57], [14.51, 12.52, 1.63], [12.82, 1.09, 8.97], [5.66, 5.44, 14.15], [5.12, 10.05, 4.03], [5.4, 2.37, 0.59], [6.56, 11.77, 2.09], [5.42, 6.69, 5.46], [1.98, 13.22, 8.82], [3.02, 5.52, 12.76], [10.86, 13.48, 6.15], [4.35, 11.07, 10.03], [2.7, 10.94, 2.62], [9.83, 6.29, 3.98], [14.39, 5.69, 3.35], [11.16, 2.85, 5.12], [6.89, 13.95, 7.02], [4.55, 9.55, 14.25], [2.36, 13.0, 13.62], [4.5, 10.7, 6.93], [14.72, 15.2, 5.67], [4.78, 13.71, 1.31], [1.53, 7.74, 5.46], [10.02, 9.44, 8.2], [11.47, 2.63, 2.39], [0.36, 5.81, 11.41], [2.86, 7.09, 8.84], [13.18, 11.57, 13.65], [13.34, 13.07, 9.44], [3.99, 4.43, 2.2], [2.29, 3.06, 5.08], [11.97, 8.54, 0.77], [14.23, 1.79, 2.14], [0.49, 1.88, 9.59], [13.35, 4.67, 14.58]]}}, "density": {"method": "The volume that VASP's r²SCAN+rVV10 gave after the learned potential's quench.", "known_error": "It was about 4% under the measured density in 32 chalcogenide glasses and films.", "g_per_cm3": 5.94}, "thermal_conductivity": {"method": "Calculated by the harmonic theory of Allen and Feldman, in r²SCAN+rVV10 without spin, by our plane-wave PAW DFT code. That relaxed the cell's atoms again at its volume, to 0.003 eV/Å, and found its force constants by perturbation theory, at 300 eV and Γ. They were interpolated to 4×4×4 wavevectors, with the long-ranged forces of the Born charges. A mode's diffusivity sums its couplings to the others by the heat flux, and we gave that sum's delta function a Gaussian's standard deviation of 0.26 meV, which is four spacings of the lower half of the modes. The modes have Bose–Einstein statistics, and the structure is frozen at every temperature. Anharmonicity, the long free paths of sound waves, any electrons' heat and a film's interfaces are left out.", "known_error": "It usually reads low, and it failed its check on changes. For about 35 chalcogenide glasses and films at room temperature, it gave a median of about 0.75 of the measured value, and 0.6 to 1.15 for eight in ten. Most bulk selenides read about 0.7, as did Ge₂Sb₂Te₅, the best-measured film, while one laboratory's films and two Te-rich glasses mostly read high. It followed the changes among bulk Ge–Ga–Se glasses, but among like tellurides it did worse than assuming none. Other temperatures are unchecked, and many such glasses soften or crystallise below 600 K.", "cautions": ["Some of these results are doubtful; see the notes after them."], "at_300_k_w_per_m_k": 0.194, "along_x_y_and_z_at_300_k_w_per_m_k": [0.195, 0.206, 0.181], "by_temperature_w_per_m_k": {"100 K": 0.181, "150 K": 0.189, "200 K": 0.192, "250 K": 0.193, "300 K": 0.194, "400 K": 0.195, "500 K": 0.195, "600 K": 0.195}, "notes_on_the_results": {"cautions": ["In this cell, some interpolated modes away from Γ are imaginary, and are left out."]}}, "dielectric_response": {"method": "Perturbation theory in r²SCAN+rVV10 by our DFT code, on one shifted k-point, with the ions' part from the harmonic modes at Γ. One soft mode can dominate that part in a cell.", "known_error": "These weren't checked against measurements, and defect levels in a quenched cell's gap can inflate them. In 99 chalcogenide cells the electronic constant was a median 6% above that of a method in VASP, and the static one 9%. In this cell, the program warned that the k-points may be too few for this response.", "electronic_dielectric_constant": 25.7, "static_dielectric_constant": 119.0, "mean_born_charges_e": {"Sb": 3.95, "Te": -1.86}}, "notes_on_the_results": {"remarks": ["5 of the 6 melts showed Bragg peaks at first, and ended amorphous only when cooled again, faster.", "1 of the 6 melts ended with crystallites or stacked layers, and is left out."]}, "run_times": ["r²SCAN+rVV10 relaxation, perturbation theory with a field and Allen–Feldman sums in our DFT code (100 atoms): 3,879 s on 16 vCPUs (AMD EPYC)."]}